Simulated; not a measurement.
{"formula": "In12Ga4Ir2O15", "space_group": "Pnn2", "property": "Bader charges", "method": {"name": "r²SCAN, with Bader's analysis of the density", "program": "our DFT code", "known_error": "In our tests on over 100 crystals, our DFT code's and VASP's mean charges of an element differed by 0.01 e in the median, and by about 0.3 e at most, in perchlorates, where our DFT code's match a calculation with all the electrons."}, "notes": ["Sites are numbered by element in the order of the structure's list, and are given only where an element's atoms differ by 0.05 e or more.", "A Bader charge is not an oxidation state: in a salt it's usually smaller, and in an alloy it also counts how the atoms share the space.", "Our own script averages the atoms' charges, and gives any maximum of the density on a bond between two like atoms of a non-metal or metalloid to those atoms.", "The values leave out spin–orbit coupling.", "The remaining notes are on the crystal's structure and ground state.", "The gap of an oxide of Zn, Cd, In or tetravalent Sn in r²SCAN is often half the real one."], "structure": {"cell": {"a": 6.834, "b": 19.623, "c": 7.488}, "sites": [["In", "2a", 0, 0, 0], ["In", "2b", 0, 0.5, 0.4584], ["In", "4c", 0.0248, 0.1341, 0.2451], ["In", "4c", 0.0246, 0.3783, 0.7654], ["In", "4c", 0.0363, 0.1264, 0.7491], ["In", "4c", 0.0424, 0.3684, 0.2227], ["In", "4c", 0.2329, 0.7569, 0.9957], ["Ga", "4c", 0.224, 0.751, 0.4931], ["Ga", "4c", 0.2434, 0.5142, 1.0191], ["Ir", "4c", 0.2315, 0.8922, 0.9971], ["O", "2a", 0, 0, 0.5779], ["O", "4c", 0.0042, 0.8108, 0.5001], ["O", "4c", 0.0421, 0.3011, 0.9892], ["O", "4c", 0.1126, 0.4349, 0.9991], ["O", "4c", 0.2037, 0.5647, 0.2314], ["O", "4c", 0.2222, 0.7046, 0.2784], ["O", "4c", 0.2295, 0.7049, 0.7072], ["O", "4c", 0.2451, 0.5716, 0.8237]], "relaxed_in": "r²SCAN", "starting_structure": "a calculated one from the Materials Project"}, "values": {"mean_charges_e": {"In": 1.24, "Ga": 1.91, "Ir": -1.35, "O": -1.32}, "charges_of_unlike_sites_e": {"In1": 0.73, "In2": 0.84, "In3": 1.27, "In4": 1.38, "In5": 1.3, "In6": 1.41, "In7": 1.32, "Ga1": 1.88, "Ga2": 1.94, "O1": -1.37, "O2": -1.31, "O3": -1.31, "O4": -1.34, "O5": -1.32, "O6": -1.33, "O7": -1.33, "O8": -1.32}, "mean_basin_volumes_Å3": {"In": 17.4, "Ga": 8.6, "Ir": 25.5, "O": 13.8}}, "ground_state": {"method": "r²SCAN", "program": "our DFT code", "energy_above_hull_meV_per_atom": 0, "magnetic_order": "none"}, "run_times": {"this_property": ["Our DFT code, r²SCAN single point with Bader charges (66 atoms, 36 k-points): 2.0 min on 16 vCPUs (AMD EPYC)."]}}